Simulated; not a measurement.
{"formula": "BaSrPtO3", "space_group": "C2/m", "property": "elastic stiffness", "method": {"name": "r²SCAN, from the stresses under strains of about 1% with the atoms relaxed, at 0 K", "program": "dft", "known_error": "In our tests of r²SCAN on semiconductors and insulators without moments, the bulk modulus was typically 6% from the measured one (167 crystals), and the shear modulus 4%, mostly too high (57)."}, "notes": ["The constants are the independent ones, in Voigt's notation, with x along a and y in the plane of a and b.", "The first three moduli are a polycrystal's, as Hill's means of Reuss's and Voigt's bounds, and they give the sound speeds and the Debye temperature. The hydrostatic bulk modulus is a single crystal's, in the limit of zero pressure. The minimum conductivity is Cahill's estimate of what vibrations alone would carry in the same solid fully disordered, at high temperature, and isn't the crystal's.", "An elastically stable crystal can still have unstable vibrations.", "The values leave out spin–orbit coupling."], "caution": "The crystal's structure or ground state is in some doubt; see the notes after the results.", "values": {"bulk_modulus_GPa": 106, "shear_modulus_GPa": 52.6, "young_modulus_GPa": 135, "poisson_ratio": 0.29, "elastically_stable": true, "elastic_constants_GPa": {"C11": 214, "C12": 58.1, "C13": 65.2, "C22": 283, "C23": 59.2, "C33": 132, "C44": 39.4, "C55": 43.7, "C66": 49.9, "C15": 23.0, "C25": -0.5, "C35": 1.4, "C46": 4.1}, "density_g_per_cm3": 7.88, "hydrostatic_bulk_modulus_GPa": 100, "bulk_modulus_bounds_GPa": [100, 111], "shear_modulus_bounds_GPa": [48.8, 56.4], "universal_anisotropy_index": 0.88, "bulk_over_shear_modulus": 2.01, "young_moduli_along_x_y_z_GPa": [167, 252, 106], "linear_compressibilities_along_x_y_z_per_TPa": [2.69, 1.84, 5.42], "longitudinal_sound_speed_km_per_s": 4.72, "transverse_sound_speed_km_per_s": 2.58, "mean_sound_speed_km_per_s": 2.88, "debye_temperature_K": 337, "minimum_lattice_thermal_conductivity_W_per_m_K": 0.85}, "structure": {"cell": {"a": 13.577, "b": 4.006, "c": 7.556, "beta": 106.12}, "sites": [["Ba", "4i", 0.1444, 0, 0.0743], ["Sr", "4i", 0.148, 0, 0.5717], ["Pt", "4i", 0.4995, 0, 0.7456], ["O", "4i", 0.0007, 0, 0.712], ["O", "4i", 0.3406, 0, 0.6602], ["O", "4i", 0.3425, 0, 0.1814]], "relaxed_in": "r²SCAN", "starting_structure": "a calculated one from the Alexandria database"}, "ground_state": {"method": "r²SCAN", "program": "dft", "energy_above_hull_meV_per_atom": 6, "magnetic_order": "none"}, "notes_on_the_results": {"notes": ["The remaining notes are on the crystal's structure and ground state.", "In our tests on compounds of Rh, Ir, Pd, Pt or Au with oxygen or a halogen, so narrow a gap in r²SCAN was typically 45 to 65% narrower than HSE06's, which may itself be too wide."]}, "run_times": {"this_property": ["r²SCAN relaxation in a fixed cell for the elastic constants, 9 runs (12 atoms, 288 k-points): from 12 s (2 steps) to 79 s (5 steps) on 16 vCPUs (AMD EPYC), summing to 5.3 min."]}}